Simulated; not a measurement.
{"formula": "SrF2", "space_group": "P6_3/mmc", "property": "Seebeck coefficient against doping and temperature", "of": {"carriers": "holes"}, "method": {"name": "Boltzmann equation at a constant relaxation time, on HSE06's bands with spin–orbit coupling, as our own script fitted them to its levels and r²SCAN's", "program": "The DFT code and BoltzTraP2 26.3.1", "known_error": "In our only tests with gaps over 1 eV in r²SCAN, on three oxides and TiCoSb, whose gaps reach 2.2 eV, it fell short of all 14 measured coefficients, typically by a third."}, "notes": ["BoltzTraP2 interpolated the bands from 84 k-points that symmetry leaves distinct, and misses further points near the edges by about 1 meV.", "Each mass is that of one parabolic band with as many holes and the same conductivity or Seebeck coefficient.", "The values without an axis are for grains of all orientations side by side.", "While one sign of carrier conducts, the coefficient depends on how the relaxation time changes with energy, and not on its length. The second set of values has scattering in proportion to the density of states, which in doped crystals missed measurements by more, nearly always falling short, and sometimes had the wrong sign.", "Doping only moves the Fermi level in the static crystal's bands, which is crude at 10²¹ per cm³. Phonon drag and polarons are left out, and whether the crystal can be so doped or so heated isn't calculated.", "The remaining notes are on the crystal's structure and ground state.", "A real form can lie above another if it is made at high pressure or temperature. DFT can also misrank two forms, as r²SCAN puts rutile above anatase, and hcp Co above bcc.", "The gap of a halide in r²SCAN is typically 25 to 35% too narrow, by our tests."], "caution": "Some of these results are doubtful; see the notes after them.", "structure": {"cell": {"a": 4.125, "c": 5.694}, "sites": [["Sr", "2c", "1/3", "2/3", 0.25], ["F", "2a", 0, 0, 0], ["F", "2d", "1/3", "2/3", 0.75]], "relaxed_in": "r²SCAN", "starting_structure": "a calculated one from the Materials Project"}, "values": {"net_doping_per_cm3": [1e+18, 1e+19, 1e+20, 1e+21], "seebeck_coefficient_microvolt_per_K": {"300 K": [689, 491, 297, 134], "600 K": [794, 596, 399, 211], "900 K": [839, 640, 442, 247]}, "seebeck_coefficient_with_scattering_by_density_of_states_microvolt_per_K": {"300 K": [618, 420, 228, 72], "600 K": [731, 533, 337, 162], "900 K": [800, 602, 404, 218]}, "seebeck_coefficient_by_axis_microvolt_per_K": {"a": {"300 K": [676, 478, 283, 107], "600 K": [750, 552, 354, 160], "900 K": [796, 598, 400, 206]}, "c": {"300 K": [692, 494, 300, 138], "600 K": [801, 602, 405, 218], "900 K": [844, 645, 447, 252]}}, "conductivity_over_relaxation_time_1e18_per_ohm_m_s": {"300 K": [0.01, 0.1, 1.0, 9.1], "600 K": [0.0086, 0.086, 0.86, 8.1], "900 K": [0.0076, 0.076, 0.76, 7.3]}, "conductivity_over_relaxation_time_by_axis_1e18_per_ohm_m_s": {"a": {"300 K": [0.0025, 0.025, 0.25, 2.1], "600 K": [0.0017, 0.017, 0.17, 1.4], "900 K": [0.0012, 0.012, 0.12, 1.1]}, "c": {"300 K": [0.026, 0.26, 2.6, 23], "600 K": [0.023, 0.23, 2.2, 22], "900 K": [0.02, 0.2, 2.0, 20]}}, "fermi_level_below_the_valence_band_top_eV": {"300 K": [-0.14, -0.08, -0.02, 0.07], "600 K": [-0.35, -0.23, -0.11, 0.03], "900 K": [-0.58, -0.4, -0.22, -0.03]}, "conductivity_mass_in_electron_masses": {"300 K": [2.7, 2.7, 2.8, 3.1], "600 K": [3.3, 3.3, 3.3, 3.5], "900 K": [3.7, 3.7, 3.7, 3.8]}, "seebeck_mass_in_electron_masses": {"300 K": [4.6, 4.6, 4.6, 5.2], "600 K": [5.1, 5.1, 5.2, 5.3], "900 K": [4.8, 4.8, 4.8, 4.8]}, "highest_power_factor_over_relaxation_time_1e10_W_per_m_K2_s": {"300 K": 16, "600 K": 36, "900 K": 45}, "doping_at_that_power_factor_per_cm3": {"300 K": 1e+21, "600 K": 1e+21, "900 K": 1e+21}, "seebeck_coefficient_at_that_power_factor_microvolt_per_K": {"300 K": 134, "600 K": 211, "900 K": 247}, "gap_of_these_bands_eV": 8.29}, "ground_state": {"method": "r²SCAN", "program": "dft", "energy_above_hull_meV_per_atom": 139, "magnetic_order": "none"}, "notes_on_the_results": {"notes": ["The bands are r²SCAN's, corrected by a fit to HSE06's own levels at 61 k-points. Near the edges the fit misses a point that is left out of it by about 2 meV, on average.", "The bands have a gap of 8.29 eV, against a gap of 7.03 eV in r²SCAN with spin–orbit coupling.", "Within 0.3 eV of their top, the valence bands have maxima at Γ (one valley).", "The highest power factor is sought among the dopings of 10¹⁷ to 10²¹ per cm³ that give the coefficient the carriers' own sign, and leave the Fermi level within 0.5 eV of the gap. At 300, 600 and 900 K it is still rising at one of those limits.", "The remaining notes are on the crystal's structure and ground state.", "The crystal lies 139 meV per atom above another structure of this formula, a measured one (COD 9009043) in space group Fm-3m."]}, "run_times": {"this_property": ["r²SCAN+SOC single point with band energies, 4 runs (6 atoms, 144 k-points): from 10 s (bands at 15 k-points) to 20 s (bands at 51 k-points) on 4 vCPUs (Intel Xeon), summing to 59 s.", "Gaussian-process model of a hybrid's correction to the bands, 3 runs: 2 s each on 4 vCPUs (AMD EPYC), summing to 6 s.", "HSE06+SOC single point with band energies, 2 runs (6 atoms, 100 k-points, light settings): 33 s (bands at 20 k-points) and 34 s (bands at 26 k-points) on 16 vCPUs (AMD EPYC).", "BoltzTraP2, band interpolation and Boltzmann transport (6 atoms, 7 bands, 84 irreducible k-points): 9 s on 4 vCPUs (AMD EPYC).", "BoltzTraP2, band interpolation and search for valleys (6 atoms, 7 bands, 84 irreducible k-points): 4 s on 4 vCPUs (AMD EPYC).", "Together these used 23 vCPU-minutes."]}}